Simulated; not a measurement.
{"formula": "Cu2CdGeSe2S2", "space_group": "Fmm2", "property": "point defect", "of": {"defect": "In on Cd's site"}, "method": {"name": "DD-RSH-CAM supercell at one k-point, with the atoms held where r²SCAN left them after a search in PBEsol, and corrected for its size", "program": "VASP 6.6.1, with our DFT code for the band gap and the permittivities, and pydefect 0.10.1 for the correction", "known_error": "Seventeen donors' levels were 0.19 eV from measured ones on average, but the six deeper than 0.1 eV were 0.4 off and the worst 1.7."}, "notes": ["Those differ slightly, which adds to the error of any difference between the runs, and can by itself fail a check.", "Only the nearest neighbours are listed, so longer bonds may be left out.", "A shallow level's depth isn't the hybrid's own, since the model takes its mass and permittivity from the study in r²SCAN.", "The remaining notes are on the crystal's structure and ground state.", "r²SCAN puts Cu's and Ag's filled d levels too high, so such a compound's gap is typically 0.6 to 1.1 eV too narrow, and can close."], "caution": "Some of these results are doubtful; see the notes after them.", "structure": {"cell": {"a": 7.944, "b": 7.976, "c": 10.792}, "sites": [["Cu", "8b", 0.25, 0.25, 0], ["Cd", "4a", 0, 0, 0.228], ["Ge", "4a", 0, 0, 0.7329], ["Se", "8c", 0, 0.2324, 0.8714], ["S", "8d", 0.2248, 0, 0.6024]], "relaxed_in": "r²SCAN", "starting_structure": "a calculated one from the Open Quantum Materials Database"}, "values": {"host_band_gap_eV": 1.6, "stable_charges": [1, 0], "transition_levels": [{"charges": "+1/0", "above_valence_band_eV": 1.58, "below_conduction_band_eV": 0.01, "kind": "shallow donor"}]}, "ground_state": {"method": "r²SCAN", "program": "our DFT code", "energy_above_hull_meV_per_atom": 16, "magnetic_order": "none"}, "notes_on_the_results": {"notes": ["Charges from +1 to −1 were calculated, in a supercell of 48 atoms whose images lie 10.4 Å apart. There, at one mean-value k-point, away from Γ, VASP relaxed eleven defect structures with PBEsol, and then, with r²SCAN, the best at each charge that the defect held. A relaxation stops, often at its first step in the second functional, once it is predicted to gain under 4 meV more in the first or 8 meV in the second, and that gain is counted. One that runs out of steps may have up to 50 meV left. The size correction (after Kumagai and Oba) uses a static permittivity of 11.3 to 11.8 by axis, from our DFT code's perturbation theory with r²SCAN. That functional gives this crystal a direct gap of only 0.48 eV, so the permittivity is a rough one, from a coarse k-mesh that avoids the points of high symmetry.", "VASP then ran DD-RSH-CAM on three of the defect's structures and on the perfect cell, with the atoms held. Those are the states that were stable in r²SCAN or might become so, and the hybrid hasn't tested any other charge. The valence-band top is the perfect cell's highest level, moved by r²SCAN's step from its k-point to the true top, and the gap of 1.6 eV is DD-RSH-CAM's by our DFT code. DD-RSH-CAM's share of exact exchange falls from 100% at short range to 10% at long range, which is the inverse of the crystal's electronic permittivity, and is half way between at 0.4 Å. In our tests DD-RSH-CAM gives Cu₂O its measured gap, but makes those of CuCl, CuBr and CuI 0.5 to 0.8 eV too wide.", "As the Fermi level rises through the gap, the defect's charge goes from +1 to 0. (+1/0) is shallow: no deeper state of its electron was found, and a hydrogen-like model with a calculated band mass of 0.13 free-electron masses binds it by roughly 0.013 eV. No negative state was found to be stable in the gap (though the crossing (+1/−1) lies only 0.20 eV inside the conduction band).", "Counting from the valence-band top, the study from r²SCAN's energies, in HSE06's gap of 1.2 eV, has (+1/0) shallow, about 0.013 eV from the conduction-band bottom by a hydrogen-like model.", "At a charge of +1, it has 2 S at 2.54 Å and 2 Se at 2.62 Å, where Cd had 2 S at 2.57 Å and 2 Se at 2.64 Å."]}, "run_times": {"this_property": ["Our DFT code, r²SCAN DFPT permittivity and Born charges with their ground state (8 atoms, 245 k-points, further k-points of its own for the field's response): 65 s on 16 vCPUs (AMD EPYC).", "Our DFT code, RPA@r²SCAN dielectric matrix at one q-point with its ground state (8 atoms, 4 k-points, 713 empty bands, 150 eV screening cutoff): 19 s on 16 vCPUs (Intel Xeon).", "Our DFT code, DD-RSH-CAM single point (8 atoms, 5×5×5 k-mesh): 2.4 min on 16 vCPUs (Intel Xeon).", "Our DFT code, DD-RSH-CAM's screened stand-in single point with band energies (8 atoms, 5×5×5 k-mesh, bands at 2 k-points): 2.1 min on 16 vCPUs (Intel Xeon).", "Our DFT code, r²SCAN single point (8 atoms, 4×4×4 k-mesh): 10 s on 4 vCPUs (Intel Xeon).", "Our DFT code, HSE06 single point with band energies (8 atoms, 5×5×5 k-mesh, bands at 2 k-points): 1.7 min on 16 vCPUs (Intel Xeon).", "Our DFT code, r²SCAN single point with band energies (8 atoms, 5×5×5 k-mesh, bands at 4 k-points): 13 s on 4 vCPUs (Intel Xeon).", "Our DFT code, r²SCAN DFPT permittivity and Born charges with their ground state (8 atoms, 4×4×4 k-mesh): 14 min on 4 vCPUs (Intel Xeon).", "Our DFT code, r²SCAN DFPT Γ-point phonons with their ground state (8 atoms, 4×4×4 k-mesh): 67 s on 16 vCPUs (Intel Xeon).", "pydefect, finite-size charge corrections, 12 runs: 2 to 3 s each on 4 vCPUs, summing to 27 s.", "Its runs, timed or not, include those on the perfect crystal, and the semilocal search for the defect's structures."]}}